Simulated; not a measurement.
{"formula": "SrNiRhSb2", "space_group": "P4/nmm", "property": "Bader charges", "method": {"name": "r²SCAN, with Bader's analysis of the density", "program": "our DFT code", "known_error": "In our tests on over 100 crystals, our DFT code's and VASP's mean charges of an element differed by 0.01 e in the median, and by about 0.3 e at most, in perchlorates, where our DFT code's match a calculation with all the electrons."}, "notes": ["Sites are numbered by element in the order of the structure's list, and are given only where an element's atoms differ by 0.05 e or more.", "A Bader charge is not an oxidation state: in a salt it's usually smaller, and in an alloy it also counts how the atoms share the space.", "Our own script averages the atoms' charges, and gives any maximum of the density on a bond between two like atoms of a non-metal or metalloid to those atoms.", "Electrons between the atoms, as in an electride, count as an atom's unless the density has a maximum there.", "The values leave out spin–orbit coupling."], "values": {"mean_charges_e": {"Sr": 1.41, "Ni": -0.26, "Rh": -0.89, "Sb": -0.13}, "charges_of_unlike_sites_e": {"Sb1": 0.14, "Sb2": -0.39}, "mean_basin_volumes_Å3": {"Sr": 18.7, "Ni": 16.5, "Rh": 22.4, "Sb": 25.1}}, "structure": {"origin_choice": 2, "cell": {"a": 4.566, "c": 10.343}, "sites": [["Sr", "2c", 0.25, 0.25, 0.2413], ["Ni", "2a", 0.75, 0.25, 0], ["Rh", "2c", 0.25, 0.25, 0.625], ["Sb", "2b", 0.75, 0.25, 0.5], ["Sb", "2c", 0.25, 0.25, 0.8827]], "relaxed_in": "r²SCAN", "starting_structure": "a calculated one from the Open Quantum Materials Database"}, "ground_state": {"method": "r²SCAN", "program": "our DFT code", "energy_above_hull_meV_per_atom": 21, "magnetic_order": "none"}, "notes_on_the_results": {"notes": ["The remaining notes are on the crystal's structure and ground state.", "The crystal lies 21 meV per atom above another structure of this formula, one from OQMD in space group P4/nmm too but with its atoms arranged differently."]}, "run_times": {"this_property": ["Our DFT code, r²SCAN single point with Bader charges (10 atoms, 432 k-points): 57 s on 4 vCPUs (Intel Xeon)."]}}